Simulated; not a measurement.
{"formula": "ZrSn3", "space_group": "Cmcm", "property": "orbital make-up of the electronic states", "method": {"name": "r²SCAN, with Löwdin's projections of the states", "program": "our DFT code", "known_error": "In our tests on 61 crystals, our DFT code and VASP agreed within 0.05 eV on a centre and 1 point on a share nine times in ten, but another choice of orbitals often changes a share by 10 to 60% of itself, and typically moves a centre by 0.1 eV, or by 0.3 for an early metal's d and 0.7 for a metal's p."}, "notes": ["Our DFT code projects the states on free atoms' orbitals, made orthogonal by Löwdin's method, and our own script averages over energy, so counts and shares are approximate.", "A shell's centre is the mean energy of the middle 80% of its filled states, over all its element's atoms, and its marks are the means around their 10% and 90% points. Its count includes its share of the bonds, so a formally empty shell has one too.", "Energies are from the Fermi level, and states are counted down to −17 eV. A shell may have gaps between its marks, so its centre is a mean and needn't be a level. Weight in a distant band can pull a mark far out, and the centre too.", "Densities of states are of both spins, and are converged to about 5%, except beside narrow peaks and in dips. Those at the Fermi level are averaged over about 0.1 eV, so beside a steep edge they take in its tail.", "The rest of the states lies in shells that aren't named, such as most elements' outer s, or in no orbital, as between the atoms. Most metals' empty p shells aren't projected on, so their neighbours' counts and shares take in part of that weight.", "These states are calculated without spin–orbit coupling, which would split Sn 5p.", "The remaining notes are on the crystal's structure and ground state.", "r²SCAN puts grey tin, the reference for Sn, about 0.1 eV per atom too far below white tin, the metal (against the real difference in Mehl et al., arXiv:2010.07168). So a metal's formation energy can be about 0.1 eV too high for each Sn atom, as our fit to measured intermetallics also finds, with a wide scatter. That changes its energy above the hull only where elemental Sn is a competing phase."], "structure": {"cell": {"a": 4.249, "b": 21.3, "c": 4.291}, "sites": [["Zr", "4c", 0, 0.0787, 0.25], ["Sn", "4c", 0, 0.4521, 0.25], ["Sn", "4c", 0, 0.6824, 0.25], ["Sn", "4c", 0, 0.818, 0.25]], "relaxed_in": "r²SCAN", "starting_structure": "a calculated one from the Alexandria database"}, "values": {"filled_shells": {"Zr 4d": {"electrons_per_atom": 3.2, "centre_eV": -2.49, "lower_mark_eV": -6.4, "upper_mark_eV": -0.7}, "Sn 5s": {"electrons_per_atom": 1.4, "centre_eV": -7.86, "lower_mark_eV": -10.6, "upper_mark_eV": -3.3}, "Sn 5p": {"electrons_per_atom": 2.6, "centre_eV": -3.67, "lower_mark_eV": -8.4, "upper_mark_eV": -1.2}}, "states_at_the_fermi_level_per_eV_per_atom": 0.32, "mean_states_per_eV_per_atom_in_ranges_from_the_fermi_level": {"−1.5 to 0 eV": 0.34, "−0.3 to 0 eV": 0.27, "0 to 0.3 eV": 0.53, "0 to 1.5 eV": 0.79}, "shares_at_the_fermi_level_percent": {"Zr 4d": 42, "Sn 5p": 39, "Sn 5s": 13, "the rest": 5}, "states_at_the_fermi_level_per_eV_per_atom_of_its_element": {"Zr 4d": 0.54, "Sn 5s": 0.058, "Sn 5p": 0.17}}, "ground_state": {"method": "r²SCAN", "program": "our DFT code", "energy_above_hull_meV_per_atom": 91, "magnetic_order": "none"}, "notes_on_the_results": {"notes": ["Within 1.5 eV of the Fermi level the density of states, per eV and atom and averaged over about 0.1 eV, is highest (1.28) at +1.45 eV. Within 1.5 eV of the Fermi level it is lowest (0.26) at −0.10 eV."]}, "run_times": {"this_property": ["Our DFT code, r²SCAN single point with density of states (8 atoms, 648 k-points, 3,840-point k-mesh for the density of states): 31 s on 16 vCPUs (AMD EPYC)."]}}